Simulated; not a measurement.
{"formula": "Ca3Dy2UN6", "space_group": "C2/m", "property": "band gap", "method": {"name": "HSE06, without phonons or spin–orbit coupling, but for the values that name the coupling", "program": "our DFT code", "known_error": "In our three tests on gaps that end in an empty f level, HSE06 without spin–orbit coupling lay 0 to 1.1 eV above the measured optical gap."}, "notes": ["Real 4f levels can lie within the gap, and absorb light below it.", "Coordinates of k are in the reciprocal axes of the conventional cell.", "The remaining notes are on the crystal's structure and ground state.", "Dy is calculated as trivalent, with its 4f electrons held in the core, so their moment and levels are left out. Its PAW file is pslibrary's, regenerated with an added f projector that was set by agreement with VASP.", "In our tests against measurement, r²SCAN bound U₂N₃ too strongly, by 0.12 to 0.15 eV per atom, though it had UN's formation energy right.", "The ground state's values with spin–orbit coupling are our DFT code's without it, plus the changes that VASP finds in r²SCAN, since our DFT code can't add it with our PAW files that hold 4f electrons in the core."], "caution": "The crystal's structure or ground state is in some doubt; see the notes after the results.", "structure": {"cell": {"a": 5.998, "b": 10.391, "c": 6.02, "beta": 109.45}, "sites": [["Ca", "2a", 0, 0, 0], ["Ca", "4g", 0, 0.3331, 0], ["Dy", "4h", 0, 0.1667, 0.5], ["U", "2d", 0, 0.5, 0.5], ["N", "4i", 0.2643, 0, 0.7154], ["N", "8j", 0.2286, 0.3449, 0.7208]], "relaxed_in": "r²SCAN", "starting_structure": "a calculated one from the Alexandria database"}, "values": {"band_gap_eV": 2.7, "gap_type": "indirect", "valence_top_at": "zone-boundary point k = (0, 1, 0.5)", "conduction_bottom_at": "zone-boundary point k = (0, 1, 0)", "least_direct_gap_eV": 2.76, "least_direct_gap_at": "zone-boundary point k = (0.5, 0.5, −0.5)", "band_gap_with_spin_orbit_eV": 2.54, "least_direct_gap_with_spin_orbit_eV": 2.59}, "ground_state": {"method": "r²SCAN", "program": "our DFT code", "energy_above_hull_meV_per_atom": 0, "band_gap_eV": 1.68, "band_gap_with_spin_orbit_eV": 1.51, "magnetic_order_without_4f_moments": "none"}, "repeats": [{"of": "relaxation and ground state", "report": ["VASP relaxed Ca₃Dy₂UN₆ again in r²SCAN, from our DFT code's structure but with its own starting spins, with VASP's own PAW files and energies of the elements. Our DFT code's values are in brackets.", "It has space group C2/m, with a = 5.997 Å (5.998 Å), b = 10.389 Å (10.391 Å), c = 6.019 Å (6.020 Å), β = 109.45° (109.45°), and no atom shifted by more than 0.002 Å within the cell.", "Formation energy: −1.695 eV per atom (−1.686).", "Volume: 14.73 Å³ per atom (14.74).", "Gap in HSE06: 2.68 eV (2.70).", "Gap in r²SCAN: 1.69 eV (1.68).", "For the gap, VASP ran HSE06 on a coarse k-mesh. Its gap is corrected by the change in our DFT code's from that mesh to the ground state's, which is under 0.01 eV.", "VASP holds the 4f electrons of Dy in the core too. The f projector that our DFT code uses there was set by agreement with VASP, so this repeat isn't wholly independent."], "run_times": {"this_calculation": ["The learned potential PET-OMat, finite-difference Hessian to precondition DFT's relaxation (12 atoms): 11 s on 4 vCPUs (AMD EPYC).", "Our DFT code, HSE06 single point with band energies (12 atoms, 20 k-points, bands at 3 k-points): 37 s on 16 vCPUs (Intel Xeon)."]}}], "notes_on_the_results": {"notes": ["The gap with spin–orbit coupling is HSE06's, less the 0.16 eV that the coupling takes from the gap in VASP's r²SCAN on this structure. That is only an estimate, and may be too wide, since VASP's band edges weren't searched for. The least direct gap with it is estimated in the same way. The coupling can't be added in our DFT code, since our PAW files with 4f electrons in the core are only scalar-relativistic.", "The remaining notes are on the crystal's structure and ground state.", "The ground state's band edges weren't searched for again with spin–orbit coupling, so its gap with that may be too wide."]}, "run_times": {"this_property": ["Our DFT code, HSE06 single point with band energies (12 atoms, 4×4×4 k-mesh, bands at 3 k-points): 79 s on 16 vCPUs (Intel Xeon)."]}}